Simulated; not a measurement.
{"formula": "La2NiPdO6", "space_group": "P2_1/c", "property": "band gap", "method": {"name": "HSE06, without phonons or spin–orbit coupling", "program": "dft", "known_error": "In our tests on 44 magnetic insulators of 3d metals, HSE06 missed the measured gap, mostly an edge of absorption, by 0.7 eV on average, and was usually too wide."}, "notes": ["Whether the gap is direct is judged in the zone of the magnetic cell, which is twice as large as the crystal's primitive cell and folds its bands.", "Excitations within a partly filled d shell can absorb light far below this gap.", "The remaining notes are on the crystal's structure and ground state.", "r²SCAN+U can choose the wrong magnetic order, or give one to a crystal that really has none."], "values": {"band_gap_eV": 2.83, "gap_type": "direct", "least_direct_gap_eV": 2.83, "sizes_of_the_largest_moments_within_atomic_spheres_μB": {"Ni": 1.65}}, "structure": {"cell": {"a": 5.564, "b": 5.619, "c": 9.641, "beta": 125.22}, "sites": [["La", "4e", 0.2403, 0.0441, 0.7495], ["Ni", "2a", 0, 0, 0], ["Pd", "2d", 0.5, 0, 0.5], ["O", "4e", 0.167, 0.2079, 0.4559], ["O", "4e", 0.2488, 0.7116, 0.4555], ["O", "4e", 0.3342, 0.0171, 0.2516]], "relaxed_in": "r²SCAN+U (U = 2.4 eV on Ni)", "starting_structure": "a calculated one from the Alexandria database"}, "ground_state": {"method": "r²SCAN+U", "program": "dft", "energy_above_hull_meV_per_atom": 0, "band_gap_eV": 1.74, "magnetic_order": "antiferromagnetic"}, "run_times": {"this_property": ["HSE06 single point with band energies (40 atoms, 18 k-points, bands at 8 k-points, spin-polarised): 96 s on 32 vCPUs (AMD EPYC)."]}}